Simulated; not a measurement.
{"formula": "Ca2Pt2Sn", "space_group": "Immm", "property": "orbital make-up of the electronic states", "method": {"name": "r²SCAN, with Löwdin's projections of the states", "program": "our DFT code", "known_error": "In our tests on 61 crystals, our DFT code and VASP agreed within 0.05 eV on a centre and 1 point on a share nine times in ten, but another choice of orbitals often changes a share by 10 to 60% of itself, and typically moves a centre by 0.1 eV, or by 0.3 for an early metal's d and 0.7 for a metal's p."}, "notes": ["Our DFT code projects the states on free atoms' orbitals, made orthogonal by Löwdin's method, and our own script averages over energy, so counts and shares are approximate.", "A shell's centre is the mean energy of the middle 80% of its filled states, over all its element's atoms, and its marks are the means around their 10% and 90% points. Its count includes its share of the bonds, so a formally empty shell has one too.", "Energies are from the Fermi level, and states are counted down to −12 eV, or −17 for Sn 5s and Sn 5p. A shell may have gaps between its marks, so its centre is a mean and needn't be a level. Weight in a distant band can pull a mark far out, and the centre too.", "Densities of states are of both spins, and are converged to about 5%, except beside narrow peaks and in dips. Those at the Fermi level are averaged over about 0.1 eV, so beside a steep edge they take in its tail.", "The rest of the states lies in shells that aren't named, such as most elements' outer s, or in no orbital, as between the atoms. Most metals' empty p shells aren't projected on, so their neighbours' counts and shares take in part of that weight.", "The empty d shell of Ca is projected on for the shares, and not for the counts.", "The d shell of Ca is wide enough to take in part of the neighbours' states, so its weight at the Fermi level can be too high.", "These states are calculated without spin–orbit coupling, which would split Pt 5d and Sn 5p."], "caution": "The crystal's structure or ground state is in some doubt; see the notes after the results.", "structure": {"cell": {"a": 4.445, "b": 5.743, "c": 8.848}, "sites": [["Ca", "4i", 0, 0, 0.301], ["Pt", "4g", 0, 0.2665, 0], ["Sn", "2b", 0, 0.5, 0.5]], "relaxed_in": "r²SCAN", "starting_structure": "a calculated one from the Alexandria database"}, "values": {"filled_shells": {"Pt 5d": {"electrons_per_atom": 9.3, "centre_eV": -3.18, "lower_mark_eV": -4.5, "upper_mark_eV": -1.7}, "Sn 5s": {"electrons_per_atom": 1.6, "centre_eV": -7.68, "lower_mark_eV": -9.1, "upper_mark_eV": -1.9}, "Sn 5p": {"electrons_per_atom": 3.4, "centre_eV": -2.85, "lower_mark_eV": -5.5, "upper_mark_eV": -0.3}}, "states_at_the_fermi_level_per_eV_per_atom": 0.47, "mean_states_per_eV_per_atom_in_ranges_from_the_fermi_level": {"−1.5 to 0 eV": 0.46, "−0.3 to 0 eV": 0.53, "0 to 0.3 eV": 0.42, "0 to 1.5 eV": 0.42}, "shares_at_the_fermi_level_percent": {"Sn 5p": 40, "Pt 5d": 24, "Ca 3d": 21, "Sn 5s": 2, "the rest": 13}, "states_at_the_fermi_level_per_eV_per_atom_of_its_element": {"Ca 3d": 0.25, "Pt 5d": 0.29, "Sn 5s": 0.036, "Sn 5p": 0.96}}, "ground_state": {"method": "r²SCAN", "program": "our DFT code", "energy_above_hull_meV_per_atom": 29, "magnetic_order": "none"}, "notes_on_the_results": {"notes": ["Within 1.5 eV of the Fermi level the density of states, per eV and atom and averaged over about 0.1 eV, is highest (0.66) at +1.10 eV. Within 1.5 eV of the Fermi level it is lowest (0.21) at +0.50 eV.", "The remaining notes are on the crystal's structure and ground state.", "The crystal lies 29 meV per atom above another structure of this formula, one built by analogy with a form of Ca₂Pt₂Ge, in space group C2/c."]}, "run_times": {"this_property": ["Our DFT code, r²SCAN single point with density of states, 2 runs (5 atoms, 10×10×10 k-mesh, 19×19×19 k-mesh for the density of states): 46 to 74 s each on 16 vCPUs (Intel Xeon).", "Of these, the runs added for the analysis of the shells (methods run: r²SCAN) used 12 vCPU-minutes.", "Of these, the runs added for the analysis of the Fermi level (methods run: r²SCAN) used 20 vCPU-minutes.", "A calculation may also rest on runs that weren't added for it."]}}